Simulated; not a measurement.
{"formula": "K2PmDySe4", "space_group": "P2/m", "property": "electric field gradients and quadrupole couplings", "method": {"name": "r²SCAN+rVV10", "program": "our DFT code", "known_error": "In our tests on 74 crystals, 83 quadrupole couplings of various elements lay typically 10% from the measured ones, and within 25% four times in five, though small ones can be far off."}, "notes": ["The gradients are for atoms at rest. Vzz is the tensor's principal value of largest size. A coupling is the size of eQVzz/h, for the isotope's tabulated quadrupole moment Q (Stone, IAEA, INDC(NDS)-0833, 2021). A site's number counts its element's sites in the structure's order.", "Any hyperfine field from the 4f moments of Pm and Dy is left out.", "The remaining notes are on the crystal's structure and ground state.", "Pm and Dy are calculated as trivalent, with their 4f electrons held in the core, so those moments and levels are left out. Their PAW files are pslibrary's, regenerated with an added f projector that was set by agreement with VASP.", "The gap in r²SCAN+rVV10 is usually too narrow, but the 4f levels that are left out, above all Pr's and Tb's, can really lie inside a wide gap, and make the real one narrower still."], "values": {"sites": {"K1": {"Vzz_1e21_V_per_m2": -1.23, "asymmetry": 0.09, "Vzz_axis": "at 47° to its shortest bond (to Se)", "isotope": "39K", "quadrupole_coupling_size_MHz": 1.79, "highest_NQR_line_MHz": 0.897}, "K2": {"Vzz_1e21_V_per_m2": -1.39, "asymmetry": 0.09, "Vzz_axis": "at 46° to its shortest bond (to Se)", "isotope": "39K", "quadrupole_coupling_size_MHz": 2.02, "highest_NQR_line_MHz": 1.01}, "Pm": {"Vzz_1e21_V_per_m2": null}, "Dy": {"Vzz_1e21_V_per_m2": null}, "Se1": {"Vzz_1e21_V_per_m2": 1.36, "asymmetry": 0.66}, "Se2": {"Vzz_1e21_V_per_m2": -1.43, "asymmetry": 0.66}}}, "structure": {"cell": {"a": 7.317, "b": 4.224, "c": 7.944, "beta": 107.87}, "sites": [["K", "1a", 0, 0, 0], ["K", "1e", 0.5, 0.5, 0], ["Pm", "1f", 0, 0.5, 0.5], ["Dy", "1g", 0.5, 0, 0.5], ["Se", "2m", 0.2433, 0, 0.7116], ["Se", "2n", 0.2697, 0.5, 0.2913]], "relaxed_in": "r²SCAN+rVV10", "starting_structure": "a calculated one from the Alexandria database"}, "ground_state": {"method": "r²SCAN+rVV10", "program": "our DFT code", "energy_above_hull_meV_per_atom": 3, "magnetic_order_without_4f_moments": "none"}, "notes_on_the_results": {"notes": ["In 10²¹ V/m², Vzz comes out as +2.84 (asymmetry 0.38) at Pm and +2.17 (asymmetry 0.23) at Dy. That isn't given as a value, since the 4f electrons are frozen as a round shell, which leaves out their own gradient."]}, "run_times": {"this_property": ["Our DFT code, r²SCAN+rVV10 single point with electric field gradients (8 atoms, 168 k-points): 32 s on 4 vCPUs (Intel Xeon)."]}}